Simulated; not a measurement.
{"formula": "GaP", "space_group": "F-43m", "property": "a dopant's or impurity's charge states, levels and formation energy", "of": {"defect": "Se on P's site"}, "series": ["Guests on P's site in GaP (F-43m)", "Se on P's site in different crystals"], "results": {"r²SCAN": {"method": {"name": "r²SCAN supercell at one k-point, searched from several starting structures in PBEsol, corrected for its size, and set against HSE06's band edges, with the energies of the states that are stable or nearly so from a larger supercell of 128 atoms", "program": "VASP 6.6.1 for the supercells and the alignment of the band edges, and our DFT code for the host's permittivities, gap in HSE06 and competing phases, with our own scripts for the search, the relaxations and the size correction", "known_error": "As it's run here, 16 levels of single donors were 0.12 eV from measured ones on average, or 39% of their mean depth. It gave no value for 4 more, which may be the harder ones. The tests of the method as it's run here weren't blind: the calculation, and our rules for which values count, were refined after results on those cases had been seen, though nothing was fitted to them. With earlier builds and no larger supercell, a blind test missed our pass mark on 20 donors, whose depths were 0.15 eV from measured ones on average (75% of the mean depth). Formation energies were checked only for 8 interstitial 3d metals in Si, and were 0.43 eV (16%) from measured ones on average, and mostly too low.", "formation_energies": "They are VASP's, all shifted by under 0.01 eV, which is our DFT code's difference from it on single points at a charge of +1, each with its own elements. That is because VASP's PAW files here are lighter."}, "values": {"host_band_gap_in_HSE06_eV": 2.26, "stable_charges": [1, 0], "transition_levels": [{"charges": "+1/0", "rests_on": "a hydrogen-like model with r²SCAN's band mass", "above_valence_band_eV": 2.23, "below_conduction_band_eV": 0.03, "kind": "shallow donor"}], "formation_energy_with_fermi_level_at_valence_band_top_eV": {"+1": -0.62, "0": 1.6, "-1": 3.91}, "formation_energy_with_fermi_level_in_mid_gap_eV": 0.5, "growth_for_these_energies": {"favours_the_defect": "most", "chemical_potentials_from_elements_at_0_K_eV": {"Se": -1.38, "P": -1.05}, "in_equilibrium_with": ["solid GaSe from the Materials Project"]}}, "bader_charges": {"method": "Bader's partition of r²SCAN's density in our DFT code, on VASP's structures and spins, in units of e. They are usually much smaller than formal charges.", "by_the_cell's_charge": {"+1": {"guest": -0.81, "atom_that_it_replaces": -0.92, "nearest_neighbours": [{"element": "Ga", "count": 4, "mean_charge": 0.96, "in_the_perfect_crystal": 0.92}]}}}, "second_code": {"method": "Our DFT code repeated the stable states in r²SCAN as single points on VASP's structures and spins, with its own PAW files and its own energies of the elements. It then searched each for a lower electronic state, with the spin free and the atoms held. The structures, the band edges, any change in a larger supercell and any hydrogen-like estimate are taken from the first calculation, so those aren't checked.", "formation_energy_from_the_elements_in_mid_gap": {"VASP_eV": 0.17, "dft_eV": 0.17, "difference_as_percent": 0.0}, "search_by_charge": {"+1": "It found no state more than 0.05 eV lower."}}}, "HSE06": {"method": {"name": "HSE06 supercell at one k-point, with the atoms relaxed from where r²SCAN left them after a search in PBEsol, and corrected for its size, with r²SCAN's changes of energy in a larger supercell of 128 atoms", "program": "Our DFT code, after the semilocal runs in VASP 6.6.1, with our own scripts for the search, the relaxations and the size correction", "known_error": "As it's run here, 19 levels of single donors were 0.10 eV from measured ones on average, or 32% of their mean depth. It gave no value for 1 more, which may be the harder ones. The tests of the method as it's run here weren't blind: the calculation, and our rules for which values count, were refined after results on those cases had been seen, though nothing was fitted to them. With an earlier build of VASP, no larger supercell and the atoms held, a blind test missed our pass mark on 20 donors, whose depths were 0.13 eV from measured ones on average (59% of the mean depth)."}, "values": {"host_band_gap_eV": 2.26, "stable_charges": [1, 0], "transition_levels": [{"charges": "+1/0", "above_valence_band_eV": 2.2, "below_conduction_band_eV": 0.06, "doubt": "One of its states may have a widely spread carrier, so it is less sure"}]}}, "DD-RSH-CAM": {"method": {"name": "DD-RSH-CAM supercell at one k-point, with the atoms relaxed from where r²SCAN left them after a search in PBEsol, and corrected for its size, with r²SCAN's changes of energy in a larger supercell of 128 atoms", "program": "Our DFT code, after the semilocal runs in VASP 6.6.1, with our own scripts for the search, the relaxations and the size correction", "known_error": "As it's run here, 20 levels of single donors were 0.15 eV from measured ones on average, or 50% of their mean depth, and mostly too deep. The tests of the method as it's run here weren't blind: the calculation, and our rules for which values count, were refined after results on those cases had been seen, though nothing was fitted to them. With an earlier build of VASP, no larger supercell and the atoms held, a blind test missed our pass mark on 17 donors, whose depths were 0.19 eV from measured ones on average (79% of the mean depth)."}, "values": {"host_band_gap_eV": 2.31, "stable_charges": [1, 0], "transition_levels": [{"charges": "+1/0", "above_valence_band_eV": 2.2, "below_conduction_band_eV": 0.12, "doubt": "One of its states may have a widely spread carrier, so it is less sure"}]}}}, "agreement": "The functionals r²SCAN, HSE06 and DD-RSH-CAM agree that this defect can turn positive (a donor level), and that it is stable at a charge of +1 and 0. A level counts here however deep it is, and needn't dope the crystal. The one level that can be compared is (+1/0): r²SCAN, HSE06 and DD-RSH-CAM put it 99%, 97% and 95% of the way up their gaps, and differ by 4% of the gap. In r²SCAN it is taken as shallow, with a hydrogen-like model's depth. These results aren't independent: the hybrids start from r²SCAN's structures and spins, or from each other's, and try no other charge, and r²SCAN takes HSE06's band edges.", "formation_energy_from_the_elements_in_mid_gap": {"about": "The guest comes from its element at 0 K, and any atom that it replaces returns to its own, so no compound limits their chemical potentials. The Fermi level is in the middle of HSE06's gap, and each method has its own lowest charge there. The elements have r²SCAN's structures and magnetic orders in each method, but for weak moments and moves worth under 0.05 eV, and any change that r²SCAN found in a larger supercell is added in each. Unless it's noted otherwise, the r²SCAN and rev-vdW-DF2 values are VASP's, shifted by our DFT code's difference from it on single points in r²SCAN. The HSE06 value comes from the same code and supercells as its levels, with no dispersion forces. The rev-vdW-DF2 value comes from single points in VASP on r²SCAN's structures and spins, at each charge within 0.5 eV of the lowest in r²SCAN. HSE06's and rev-vdW-DF2's formation energies haven't been checked against measurements.", "r²SCAN": {"program": "VASP, shifted towards our DFT code", "charge": 1, "energy_eV": 0.17}, "HSE06": {"program": "our DFT code", "charge": 1, "energy_eV": 0.13, "by_charge_with_fermi_level_at_valence_band_top_eV": {"+1": -1.0, "0": 1.19}}, "rev-vdW-DF2": {"program": "VASP, shifted towards our DFT code", "charge": 1, "energy_eV": 0.25}, "agreement": {"on_the_sign": "they agree", "spread_eV": 0.12, "spread_as_percent_of_the_mean_size": 65}}, "explaining_quantities": {"about": "These are for the first supercell, and the charges that came out stable, except those whose energy is only an estimate. Each functional relaxes from the last one's structure, and stops once it's predicted to gain under 8 meV more (16 in r²SCAN, after its first step), so distances may be a few hundredths of an Å off its own minimum, or still the last one's. One k-point can split bonds that should be equal, by as much as 6% for a soft centre in a narrow gap, and so a splitting of that size doesn't show a real distortion. A guest's move off its site may be false too. Orbitals are Kohn–Sham ones at the supercell's one k-point, which misses the band edges, and count from that functional's own valence-band top with no correction for the cell's charge, so they aren't transition levels. The nearest atoms needn't all be bonded.", "host_band_edges_on_r²SCAN's_structure_with_the_mean_potentials_aligned": {"r²SCAN": {"valence_band_top_eV": 0.0, "conduction_band_bottom_eV": 1.85}, "HSE06": {"valence_band_top_eV": -0.25, "conduction_band_bottom_eV": 2.01}}, "host_static_permittivity_in_r²SCAN_principal_values": [11.4, 11.4, 11.4], "r²SCAN": {"moments_and_shares": "within VASP's atomic spheres", "nearest_atoms_of_the_replaced_atom_Å": {"Ga": [2.36, 2.36, 2.36, 2.36]}, "by_charge": {"+1": {"no_atom_moved_in_this_functional": true, "nearest_atoms_Å": {"Ga": [2.5, 2.51, 2.52, 2.52]}, "guest_off_its_site_Å": 0.02, "largest_move_of_a_host_atom_Å": 0.15, "the_cell's_moment_μB": 0, "highest_filled_orbital": {"eV": -0.19, "percent_on_the_guest": 2}, "lowest_empty_orbital": {"eV": 2.11, "percent_on_the_guest": 8}}}}, "HSE06": {"moments_and_shares": "Hirshfeld's and Voronoi's, in our DFT code", "nearest_atoms_of_the_replaced_atom_Å": {"Ga": [2.36, 2.36, 2.36, 2.36]}, "by_charge": {"+1": {"no_atom_moved_in_this_functional": true, "nearest_atoms_Å": {"Ga": [2.5, 2.51, 2.52, 2.52]}, "guest_off_its_site_Å": 0.02, "largest_move_of_a_host_atom_Å": 0.15, "the_cell's_moment_μB": 0, "highest_filled_orbital": {"eV": -0.26, "percent_on_the_guest": 2}, "lowest_empty_orbital": {"eV": 2.56, "percent_on_the_guest": 5}}, "0": {"no_atom_moved_in_this_functional": true, "nearest_atoms_Å": {"Ga": [2.51, 2.51, 2.52, 2.52]}, "guest_off_its_site_Å": 0.04, "largest_move_of_a_host_atom_Å": 0.18, "the_cell's_moment_μB": 1, "moment_on_the_guest_μB": 0.05, "highest_filled_orbital": {"eV": 2.26, "percent_on_the_guest": 5}, "lowest_empty_orbital": {"eV": 2.62, "percent_on_the_guest": 3}}}}, "DD-RSH-CAM": {"moments_and_shares": "Hirshfeld's and Voronoi's, in our DFT code", "nearest_atoms_of_the_replaced_atom_Å": {"Ga": [2.36, 2.36, 2.36, 2.36]}, "by_charge": {"+1": {"no_atom_moved_in_this_functional": true, "nearest_atoms_Å": {"Ga": [2.5, 2.51, 2.52, 2.52]}, "guest_off_its_site_Å": 0.02, "largest_move_of_a_host_atom_Å": 0.15, "the_cell's_moment_μB": 0, "highest_filled_orbital": {"eV": -0.25, "percent_on_the_guest": 2}, "lowest_empty_orbital": {"eV": 2.63, "percent_on_the_guest": 4}}, "0": {"no_atom_moved_in_this_functional": true, "nearest_atoms_Å": {"Ga": [2.51, 2.51, 2.52, 2.52]}, "guest_off_its_site_Å": 0.04, "largest_move_of_a_host_atom_Å": 0.18, "the_cell's_moment_μB": 1, "moment_on_the_guest_μB": 0.04, "highest_filled_orbital": {"eV": 2.18, "percent_on_the_guest": 4}, "lowest_empty_orbital": {"eV": 2.67, "percent_on_the_guest": 3}}}}}, "structure": {"host": {"relaxed_in": "r²SCAN", "relaxed_by": "our DFT code", "cell": {"a": 5.452}, "sites": [["Ga", "4a", 0, 0, 0], ["P", "4c", 0.25, 0.25, 0.25]], "starting_structure": "a measured one from the Crystallography Open Database"}, "defect_in_r²SCAN": {"supercell_vectors_Å": [[-8.178, 0.0, 8.178], [0.0, 8.178, 8.178], [-8.178, 8.178, 0.0]], "the_16_nearest_atoms_from_the_guest_by_charge_Å": {"+1": [["Ga", 1.45, -1.43, 1.45], ["Ga", -1.45, -1.43, -1.46], ["Ga", -1.45, 1.47, 1.44], ["Ga", 1.44, 1.47, -1.45], ["P", 2.74, -2.72, -0.02], ["P", -0.02, -2.72, 2.74], ["P", -2.74, -2.72, 0.01], ["P", 0.01, -2.72, -2.74], ["P", -2.73, 0.0, 2.73], ["P", 2.73, 0.01, -2.74], ["P", 2.74, 0.04, 2.74], ["P", -2.74, 0.04, -2.74], ["P", 0.02, 2.76, 2.74], ["P", 2.74, 2.75, 0.02], ["P", -2.74, 2.76, -0.03], ["P", -0.03, 2.76, -2.74]]}}}, "notes": {"on all the methods": ["Charges from +1 to −1 were calculated, in a supercell of 54 atoms whose images lie 11.6 Å apart. There, at one mean-value k-point, away from Γ, VASP relaxed 33 defect structures with PBEsol, and then, with r²SCAN, the best at each charge that the defect held. A relaxation stops, often at its first step in the second functional, once it is predicted to gain under 4 meV more in the first or 8 meV in the second (16 after its first step), and that gain is counted. One that runs out of steps may have up to 50 meV left. The size correction (after Kumagai and Oba) uses a static permittivity of 11.4. Of the structures in PBEsol, 20 began from random distortions, at charges of +1, 0 and −1. Where PBEsol left other forms near the best there, the lowest few were relaxed in r²SCAN too. Last, two in PBEsol began from the best structure of a nearby charge. That stage found no clearly lower state that is counted.", "Only the nearest neighbours are listed, so longer bonds may be left out.", "Every value leaves out spin–orbit coupling, which in r²SCAN narrows the host's gap by 0.03 eV (1%).", "The host was relaxed with its symmetry kept. On a coarser k-mesh that both codes took, VASP's gap with the supercell's PAW files differs from our DFT code's in HSE06 by +0.000 eV (+0.0%), and in DD-RSH-CAM by +0.011 eV (+0.5%).", "DD-RSH-CAM's share of exact exchange comes from the electronic permittivity in r²SCAN, and wasn't made self-consistent. Fitted to the screening in the random-phase approximation on r²SCAN's bands, its inverse range is 1.25 Å⁻¹.", "The search can still miss a lower structure. In 91 settled defects of a random sample, twelve further random starting structures at each charge that they held lowered the least energy at some Fermi level by over 0.1 eV in 11, in r²SCAN's first supercell. The median of those falls was 0.4 eV (17% of the gap), and the largest 1.9 eV. Counting unstable charges too, 27 of 424 states fell by over 0.1 eV. This record's values include no such further random structures.", "To scale any error here, 0.1 eV is 4.4% of this crystal's gap in HSE06. The tests and other runs of ours that the methods' notes cite mostly used earlier builds of the programs."], "on r²SCAN": ["Aligned by the mean electrostatic potential, HSE06's valence-band top lies 0.25 eV below r²SCAN's, and its conduction-band bottom 0.16 eV above r²SCAN's, whose gap is 1.85 eV with the supercell's settings. Unless it is said below, a deep level stays put while those edges move, so its depth changes by that edge's shift.", "With r²SCAN, VASP also relaxed the states that are stable or nearly so in a larger supercell, of 128 atoms whose images lie 15.4 Å apart, and corrected them likewise. That changed their energies by 0.00 eV at +1, −0.07 eV at 0 and −0.01 eV at −1. The results include those changes, while the structures are the first cell's. Any other charge takes the change of the nearest one that was repeated. Counting from the valence-band top, the first cell alone gave (+1/0) shallow, about 0.034 eV from the conduction-band bottom by a hydrogen-like model.", "The level (+1/0) is shallow: no deeper state of its electron was found by a search that began in PBEsol, and a hydrogen-like model with a calculated band mass of 0.32 free-electron masses binds it by roughly 0.034 eV. No negative state was found to be stable in the gap (though the crossing (+1/−1) lies only 0.01 eV inside the conduction band).", "At a charge of +1, it has 4 Ga at 2.51 Å, where P had 4 Ga at 2.36 Å.", "At a charge of −1 it or the atoms near it can rearrange, but the best such structure that was found misses being stable by 0.05 eV where it comes nearest: it has 3 Ga at 2.47 Å, where P had 4 Ga at 2.36 Å (of which 1 Ga is now 3.44 Å away), and one Ga atom has moved 1.3 Å away from the defect's site.", "With the Fermi level less than 0.62 eV above the valence-band top its energy is below zero, so it would form until it had pushed the Fermi level back.", "The chemical potentials rest on energies at 0 K in r²SCAN, by our DFT code, of the elements, the host and any competing phases, each relaxed within its symmetry and searched for lower magnetic states in small cells. Those phases were picked from lists of known and predicted crystals by earlier calculations and learned potentials' estimates, so one may have been missed. Unmeasured cells that seem to be only the host with a little of the guest weren't counted.", "The formation energy depends only on the difference between the two chemical potentials, and other pairs may give the same."], "on HSE06": ["Our DFT code then relaxed the perfect cell and three of the defect's structures in HSE06, on the same lattice. The perfect cell's atoms hardly moved. The valence-band top is the perfect cell's highest level, moved by HSE06's step from its k-point to the true top, and the gap of 2.3 eV is HSE06's by our DFT code.", "A carrier is widely spread in the hybrid. Such an electron's level is less sure.", "At each structure's end our DFT code searched for a lower electronic state, with the net spin free. The atoms were held in that search, so it can miss a state that is lower only once they have moved. For the states that count it found none more than 0.03 eV lower.", "With r²SCAN, VASP also relaxed the states that are stable or nearly so in a larger supercell, of 128 atoms whose images lie 15.4 Å apart, and corrected them likewise. That changed their energies by 0.00 eV at +1, −0.07 eV at 0 and −0.01 eV at −1. HSE06 wasn't run in that cell, and its energies at those charges are given the same changes. Any other charge takes the change of the nearest one that was repeated.", "As the Fermi level rises through the gap, the defect's charge goes from +1 to 0. (+1/0) lies 2.20 eV above the valence-band top and 0.06 eV below the conduction-band bottom. No negative state was found to be stable in the gap (though the crossing (0/−1) lies only 0.21 eV inside the conduction band).", "Counting from the valence-band top, the study from r²SCAN's energies, in the same gap, has (+1/0) shallow, about 0.034 eV from the conduction-band bottom by a hydrogen-like model.", "At a charge of +1, it has 4 Ga at 2.51 Å, where P had 4 Ga at 2.36 Å. At a charge of 0, with one unpaired electron and 39% of the atoms' spin on five Ga, one Se and two P, it has 4 Ga at 2.52 Å, where P had 4 Ga at 2.36 Å.", "At a charge of −1 it can rearrange, but the best such structure that was found misses being stable by 0.21 eV where it comes nearest: it has 3 Ga at 2.47 Å, where P had 4 Ga at 2.36 Å (of which 1 Ga is now 3.41 Å away), and one Ga atom has moved 1.3 Å away from the defect's site.", "The defect's own relaxation in HSE06 gained 0.00 eV at +1, 0.00 eV at 0 and 0.00 eV at −1. At a charge of 0 a carrier has a wide orbital, which in so small a cell gains up to 0.12 eV too much by exchange with itself, so it may be bound that much less."], "on DD-RSH-CAM": ["Our DFT code then relaxed the perfect cell and three of the defect's structures in DD-RSH-CAM, on the same lattice. The perfect cell's atoms hardly moved. The valence-band top is the perfect cell's highest level, moved by DD-RSH-CAM's step from its k-point to the true top, and the gap of 2.3 eV is DD-RSH-CAM's by our DFT code. DD-RSH-CAM's share of exact exchange falls from 100% at short range to 11% at long range, which is the inverse of the crystal's electronic permittivity, and is half way between at 0.4 Å.", "A carrier is widely spread in the hybrid. Such an electron's level is less sure.", "At each structure's end our DFT code searched for a lower electronic state, with the net spin free. The atoms were held in that search, so it can miss a state that is lower only once they have moved. For the states that count it found none more than 0.03 eV lower.", "With r²SCAN, VASP also relaxed the states that are stable or nearly so in a larger supercell, of 128 atoms whose images lie 15.4 Å apart, and corrected them likewise. That changed their energies by 0.00 eV at +1, −0.07 eV at 0 and −0.01 eV at −1. DD-RSH-CAM wasn't run in that cell, and its energies at those charges are given the same changes. Any other charge takes the change of the nearest one that was repeated.", "As the Fermi level rises through the gap, the defect's charge goes from +1 to 0. (+1/0) lies 2.20 eV above the valence-band top and 0.12 eV below the conduction-band bottom. No negative state was found to be stable in the gap (though the crossing (0/−1) lies only 0.22 eV inside the conduction band).", "Counting from the valence-band top, the study from r²SCAN's energies, in HSE06's gap of 2.3 eV, has (+1/0) shallow, about 0.034 eV from the conduction-band bottom by a hydrogen-like model.", "At a charge of +1, it has 4 Ga at 2.51 Å, where P had 4 Ga at 2.36 Å. At a charge of 0, with one unpaired electron and 33% of the atoms' spin on five Ga, one Se and two P, it has 4 Ga at 2.52 Å, where P had 4 Ga at 2.36 Å.", "At a charge of −1 it can rearrange, but the best such structure that was found misses being stable by 0.22 eV where it comes nearest: it has 3 Ga at 2.47 Å, where P had 4 Ga at 2.36 Å (of which 1 Ga is now 3.35 Å away), and lies 0.3 Å off the site, and one Ga atom has moved 1.3 Å away from the defect's site.", "The defect's own relaxation in DD-RSH-CAM gained 0.00 eV at +1, 0.00 eV at 0 and 0.01 eV at −1. At a charge of 0 a carrier has a wide orbital, which in so small a cell gains up to 0.19 eV too much by exchange with itself, so it may be bound that much less."]}, "run_times": ["HSE06 single point, with a search for lower states, in our DFT code (54 atoms): 87 s on 8 vCPUs (AMD EPYC).", "HSE06 relaxation, with a search for lower states, in our DFT code, 4 runs (54 atoms): 44 to 310 s each on 8 vCPUs (AMD EPYC, Intel Xeon).", "HSE06 band edges of the host in our DFT code (2 atoms): 6 s on 16 vCPUs (AMD EPYC).", "DD-RSH-CAM single point, with a search for lower states, in our DFT code (54 atoms): 125 s on 8 vCPUs (AMD EPYC).", "DD-RSH-CAM relaxation, with a search for lower states, in our DFT code, 4 runs (54 atoms): 57 to 366 s each on 8 vCPUs (AMD EPYC).", "DD-RSH-CAM band edges of the host in our DFT code (2 atoms): 6 s on 16 vCPUs (AMD EPYC).", "HSE06 single point of a reference in our DFT code, 2 runs (3 to 4 atoms): 9 to 17 s each on 8 vCPUs (AMD EPYC).", "r²SCAN single point, with a search for lower states, in our DFT code, 2 runs (54 atoms): 66 to 77 s each on 8 vCPUs (Intel Xeon).", "r²SCAN single point of a reference in our DFT code, 2 runs (3 to 4 atoms): 3 to 4 s each on 8 vCPUs (AMD EPYC)."]}